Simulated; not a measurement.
{"property": "hyperfine couplings of a paramagnetic defect, as ESR and ENDOR would see them", "host": "bulk hexagonal BN", "formula": "BN", "defect": "Be on a site of B next to C on a site of N", "symbol": "Be_B–C_N", "charge": 1, "spin_S": "1/2", "method": "Every coupling is calculated by DFT, and not measured, in the plane-wave PAW program VASP 6.6.1 (a patched build), with the tensors as in Szász, Hornos, Marsman and Gali (Phys. Rev. B 88, 075202). Each is under its method's name: the screened hybrid HSE06; DD-PBE0, an unscreened hybrid with a share of 1/ε∞ = 0.262 of exact exchange (with ε∞ from r²SCAN in our DFT code); the meta-GGA r²SCAN; or the GGA PBEsol. With less exact exchange a trapped carrier tends to spread further. The cell has 168 sites, on the measured lattice (Wyckoff, Crystal Structures, volume 1, 1963), with the Γ point alone, a cutoff of 400 eV and the PAW files B, Be_sv, C and N. The starting structure and the spin came from an earlier search over sites, shapes and spins, in r²SCAN and HSE06 in our DFT code. HSE06 relaxed it at that spin, aiming at forces under 0.05 eV/Å. Each method was then made self-consistent at that one structure and spin, from HSE06's orbitals. The contact term includes VASP's perturbative term for the core's polarisation at B, C and N, which VASP finds with a GGA's potential in every method. The calculation is scalar-relativistic, with no spin–orbit coupling, and so has no g shift and no orbital term. It has no vibrations either. Nuclear spins, moments and abundances are from EasySpin's table, after Stone (IAEA INDC(NDS)-0658 and 0650).", "lab_check": "For nuclei other than transition-metal guests' own, the method passed its check against 73 measured couplings of 45 centres: HSE06's median error in a coupling's size was 7%, with 65 within 30%. DD-PBE0's was 7%, r²SCAN's 10% and PBEsol's 19%. HSE06's median error in 16 measured quadrupole couplings' sizes was 8%, and 58 of 71 centres had the point group of their source's model. Signs weren't checked, and many of the measured values were read from abstracts or from others' tables. Another 8 measured centres have no finished calculation.", "known_error": "In tests in HSE06 on a few centres, the largest coupling of the atom with the most spin changed by up to 7% in a cell twice as large (5 centres, in SiC, AlN, Si₃N₄ and HfO₂), by up to 3% with a higher cutoff and finer grids (9 centres), and by under 1% when relaxed further (10). In the first two of those tests, weaker couplings changed by up to 11% and 6%. All of those were at the Γ point. For five more centres in smaller cells of InGaZnO₄, In₂O₃ and ZnO, three of them at a mean-value point, the higher cutoff and finer grids changed none by over 4%. In narrower gaps the spin reaches further, and the errors are larger: for Se⁺ in Si, in PBEsol, 512 sites on a mesh changed the nearest Si's coupling by about 20%, and a weaker one by over a factor of two. Each PAW file was tested on a few small radicals or free ions, against all-electron X2C in PySCF in the same functional, with the coupling's operator by our own code. Each isotope below has VASP's error in a for the worst test with s-like spin, and for the worst with pure p or d spin, whose a comes from polarisation alone, where there was such a test. Those errors are percentages of the all-electron HSE06 value, and a positive one lies on the side away from zero. With p or d spin, much of r²SCAN's and PBEsol's difference from HSE06 in a is this error in the core's treatment, so b and the atoms' spins compare the functionals more fairly. The field gradients weren't tested in that way. Quadrupole couplings of B, Zn, Ga, Ge and In may be somewhat off. Searching 61 defects again, with three times the random moves, found a lower state at 7 of their 183 stable charges (4%).", "definitions": "Couplings are for H = S·A·I, with the state's whole spin S, and include the sign of the isotope's magnetic moment. The isotropic part a is the contact term. The axial part b is half of the dipolar principal value of largest size, so an axial tensor has a + 2b along its axis and a − b across it. At g = 2, 28.0 MHz splits a line by 1 mT. Vzz is the electric field gradient's principal value of largest size, and η is |Vxx − Vyy|/|Vzz|. In the methods other than HSE06, b and Vzz are from the principal values whose axes lie nearest to HSE06's. An atom's spin is the net spin, in electrons, of all the space that is nearer to it than to any other atom, so a vacancy's is shared among its neighbours. The parts by angular momentum are those within its PAW sphere, which misses much of a diffuse orbital and can take in some of a neighbour's. Places are in Å from the defect's middle. They and the axes are in the Cartesian frame of the primitive cell below. A small v is a vacancy.", "notes": ["Another state, with S = 3/2, was relaxed too, and in HSE06 lies 0.27 eV above this one.", "The quadrupole coupling of Be may be somewhat too large, through its PAW file.", "In r²SCAN the a of Be is a little rough. "], "structure_in_HSE06": {"in_words": "One Be lies between the sites, with 3 N at 1.67 to 1.88 Å and 1 C at 1.75 Å. One C lies 0.35 Å from a 3-fold site of N, with 2 B at 1.53 Å and 1 Be at 1.75 Å. A 3-fold site of B is empty, 1.15 Å from the Be and 1.56 Å from the C. Those two atoms are 1.75 Å apart.", "atoms_as_element_x_y_z_spin": ["Be 0.00 -0.53 0.65 0.02", "C 0.00 1.03 -0.15 -0.12", "N 1.31 -1.21 -0.15 0.45", "B 1.33 1.71 -0.49 0.00", "B -1.33 1.71 -0.49 0.00", "N -1.31 -1.21 -0.15 0.45", "N 0.00 -0.52 2.52 -0.01"]}, "spin_on_all_atoms_by_element": {"HSE06": {"B": 0.01, "Be": 0.02, "C": -0.12, "N": 1.09}, "DD-PBE0": {"B": 0.01, "Be": 0.02, "C": -0.12, "N": 1.1}, "r²SCAN": {"B": 0.0, "Be": 0.03, "C": -0.11, "N": 1.09}, "PBEsol": {"B": 0.03, "Be": 0.01, "C": -0.04, "N": 1.0}}, "isotopes": {"¹³C": {"I": "1/2", "γ/2π_MHz/T": 10.708, "natural_abundance_percent": 1.07, "tests_on_radicals": {"with s-like spin": {"all_electron_a_in_HSE06_MHz": 288, "VASP's_error_percent": {"HSE06": 1, "r²SCAN": 9, "PBEsol": 5}}, "with pure p spin": {"all_electron_a_in_HSE06_MHz": 83.2, "VASP's_error_percent": {"HSE06": 5, "r²SCAN": 40, "PBEsol": 19}}, "VASP's_error_in_b_in_HSE06_percent": 3}}, "⁹Be": {"I": "3/2", "γ/2π_MHz/T": -5.983, "Q_barn": 0.0529, "natural_abundance_percent": 100.0, "tests_on_radicals": {"with s-like spin": {"all_electron_a_in_HSE06_MHz": -180, "VASP's_error_percent": {"HSE06": 0, "r²SCAN": -8, "PBEsol": 1}}, "VASP's_error_in_b_in_HSE06_percent": -4}}, "¹⁴N": {"I": "1", "γ/2π_MHz/T": 3.078, "Q_barn": 0.02044, "natural_abundance_percent": 99.632, "tests_on_radicals": {"with s-like spin": {"all_electron_a_in_HSE06_MHz": 127, "VASP's_error_percent": {"HSE06": 2, "r²SCAN": 13, "PBEsol": 5}}, "with pure p spin": {"all_electron_a_in_HSE06_MHz": 26.2, "VASP's_error_percent": {"HSE06": 6, "r²SCAN": 67, "PBEsol": 22}}, "VASP's_error_in_b_in_HSE06_percent": 3}}, "¹¹B": {"I": "3/2", "γ/2π_MHz/T": 13.663, "Q_barn": 0.04059, "natural_abundance_percent": 80.1, "tests_on_radicals": {"with s-like spin": {"all_electron_a_in_HSE06_MHz": 375, "VASP's_error_percent": {"HSE06": 1, "r²SCAN": 2, "PBEsol": 4}}, "with pure p spin": {"all_electron_a_in_HSE06_MHz": -22.0, "VASP's_error_percent": {"HSE06": 99, "r²SCAN": -81, "PBEsol": 5}}, "VASP's_error_in_b_in_HSE06_percent": 2}}}, "about_the_shells": "No symmetry was imposed on the runs. The approximate point group has those of the crystal's operations that keep the nearby atoms within 0.07 Å (0.2 Å in a flexible network, if its bonds match), and the main spins and their couplings within 15%, in HSE06 or on a mesh if one was run. Spins and tensors are averaged over it, since the supercell and its k-point often have less symmetry than the defect. Where they split like nuclei by more than that, the group found is too low. A shell is the nuclei of one element that lie about as far from the defect's middle and whose principal values match within about 5% of the largest, by symmetry or by chance. Its values are their mean, and its place, neighbours and axis are those of one of them. Only the defect's own atoms, those with the most spin and the most strongly coupled are given, and none that lies nearly as close to the defect's image in the next cell. The values are for one frozen structure, whose spin can be gathered on fewer atoms than ESR finds. A real centre that hops or tunnels between like distortions shows their average, and one on another of the host's sites may differ.", "approximate_point_group": "Cs", "shells": [{"nucleus": "¹³C", "count": 1, "role": "the defect's own", "place_Å": "0.00 1.03 -0.15", "from_the_nearest_atom_with_the_most_spin_Å": 2.59, "neighbours": "2 B at 1.53 Å and 1 Be at 1.75 Å", "spin_on_each_atom": {"HSE06": -0.116, "DD-PBE0": -0.119, "r²SCAN": -0.11, "PBEsol": -0.042}, "spin_in_its_sphere_in_HSE06": {"s": 0.002, "p": -0.033}, "isotropic_a_MHz": {"HSE06": 22.1, "DD-PBE0": 22.6, "r²SCAN": 16.2, "PBEsol": 5.53}, "core's_part_of_a_in_HSE06_MHz": 6.98, "axial_b_MHz": {"HSE06": -35.2, "DD-PBE0": -35.9, "r²SCAN": -42.7, "PBEsol": -11.4}, "principal_values_in_HSE06_MHz": [83.8, -48.3, 30.8], "axis_of_b_in_HSE06": "0.00 0.22 0.98"}, {"nucleus": "⁹Be", "count": 1, "role": "the defect's own", "place_Å": "0.00 -0.53 0.65", "from_the_nearest_atom_with_the_most_spin_Å": 1.67, "neighbours": "3 N at 1.67 to 1.88 Å and 1 C at 1.75 Å", "spin_on_each_atom": {"HSE06": 0.017, "DD-PBE0": 0.017, "r²SCAN": 0.025, "PBEsol": 0.006}, "spin_in_its_sphere_in_HSE06": {"s": -0.003, "p": 0.017}, "isotropic_a_MHz": {"HSE06": 4.04, "DD-PBE0": 4.21, "r²SCAN": 4.3, "PBEsol": 2.88}, "axial_b_MHz": {"HSE06": 0.46, "DD-PBE0": 0.47, "r²SCAN": 0.37, "PBEsol": 0.54}, "principal_values_in_HSE06_MHz": [4.95, 3.74, 3.42], "axis_of_b_in_HSE06": "0.00 -0.40 0.91", "quadrupole_coupling_eQVzz/h_MHz": {"HSE06": 0.38, "DD-PBE0": 0.37, "r²SCAN": 0.37, "PBEsol": 0.46}, "η_in_HSE06": 0.06}, {"nucleus": "¹⁴N", "count": 2, "role": "the one with the most spin in HSE06", "place_Å": "1.31 -1.21 -0.15", "neighbours": "2 B at 1.46 Å and 1 Be at 1.67 Å", "spin_on_each_atom": {"HSE06": 0.452, "DD-PBE0": 0.458, "r²SCAN": 0.42, "PBEsol": 0.317}, "spin_in_its_sphere_in_HSE06": {"s": 0.016, "p": 0.321}, "isotropic_a_MHz": {"HSE06": 28.1, "DD-PBE0": 28.4, "r²SCAN": 37.4, "PBEsol": 14.3}, "core's_part_of_a_in_HSE06_MHz": -23.5, "axial_b_MHz": {"HSE06": 23.4, "DD-PBE0": 23.8, "r²SCAN": 21.8, "PBEsol": 16.1}, "principal_values_in_HSE06_MHz": [74.9, 4.77, 4.54], "axis_of_b_in_HSE06": "0.69 -0.37 0.63", "quadrupole_coupling_eQVzz/h_MHz": {"HSE06": 2.89, "DD-PBE0": 2.93, "r²SCAN": 2.64, "PBEsol": 2.24}, "η_in_HSE06": 0.47}, {"nucleus": "¹¹B", "count": 2, "place_Å": "2.53 -0.47 -0.43", "from_the_nearest_atom_with_the_most_spin_Å": 1.46, "neighbours": "3 N at 1.44 to 1.46 Å", "spin_on_each_atom": {"HSE06": 0.002, "DD-PBE0": 0.002, "r²SCAN": -0.002, "PBEsol": 0.005}, "spin_in_its_sphere_in_HSE06": {"s": -0.003, "p": -0.004}, "isotropic_a_MHz": {"HSE06": -12.8, "DD-PBE0": -12.9, "r²SCAN": -14.7, "PBEsol": -8.15}, "core's_part_of_a_in_HSE06_MHz": 0.65, "axial_b_MHz": {"HSE06": 3.38, "DD-PBE0": 3.42, "r²SCAN": 3.16, "PBEsol": 2.46}, "principal_values_in_HSE06_MHz": [-16.9, -15.5, -6.05], "axis_of_b_in_HSE06": "0.79 0.49 -0.36", "quadrupole_coupling_eQVzz/h_MHz": {"HSE06": 3.79, "DD-PBE0": 3.81, "r²SCAN": 3.81, "PBEsol": 3.53}, "η_in_HSE06": 0.1}, {"nucleus": "¹¹B", "count": 2, "place_Å": "-1.26 -2.65 -0.39", "from_the_nearest_atom_with_the_most_spin_Å": 1.46, "neighbours": "3 N at 1.44 to 1.46 Å", "spin_on_each_atom": {"HSE06": 0.004, "DD-PBE0": 0.004, "r²SCAN": 0.002, "PBEsol": 0.004}, "spin_in_its_sphere_in_HSE06": {"s": -0.002, "p": -0.002}, "isotropic_a_MHz": {"HSE06": -11.1, "DD-PBE0": -11.2, "r²SCAN": -11.7, "PBEsol": -7.94}, "core's_part_of_a_in_HSE06_MHz": 0.42, "axial_b_MHz": {"HSE06": 2.88, "DD-PBE0": 2.92, "r²SCAN": 2.82, "PBEsol": 1.79}, "principal_values_in_HSE06_MHz": [-15.0, -12.9, -5.32], "axis_of_b_in_HSE06": "0.01 0.94 0.35", "quadrupole_coupling_eQVzz/h_MHz": {"HSE06": 3.74, "DD-PBE0": 3.77, "r²SCAN": 3.75, "PBEsol": 3.44}, "η_in_HSE06": 0.12}, {"nucleus": "¹¹B", "count": 2, "place_Å": "1.33 1.71 -0.49", "from_the_nearest_atom_with_the_most_spin_Å": 2.94, "neighbours": "2 N at 1.43 to 1.44 Å and 1 C at 1.53 Å", "spin_on_each_atom": {"HSE06": -0.001, "DD-PBE0": -0.001, "r²SCAN": 0.002, "PBEsol": 0.004}, "spin_in_its_sphere_in_HSE06": {"s": 0.002, "p": 0.008}, "isotropic_a_MHz": {"HSE06": 10.1, "DD-PBE0": 10.2, "r²SCAN": 11.7, "PBEsol": 4.82}, "core's_part_of_a_in_HSE06_MHz": -1.22, "axial_b_MHz": {"HSE06": -1.47, "DD-PBE0": -1.48, "r²SCAN": -1.77, "PBEsol": -0.92}, "principal_values_in_HSE06_MHz": [12.9, 10.3, 7.18], "quadrupole_coupling_eQVzz/h_MHz": {"HSE06": 4.01, "DD-PBE0": 4.03, "r²SCAN": 4.02, "PBEsol": 3.71}, "η_in_HSE06": 0.1}, {"nucleus": "¹⁴N", "count": 2, "place_Å": "2.50 -3.36 -0.47", "from_the_nearest_atom_with_the_most_spin_Å": 2.49, "neighbours": "3 B at 1.44 to 1.45 Å", "spin_on_each_atom": {"HSE06": 0.037, "DD-PBE0": 0.037, "r²SCAN": 0.043, "PBEsol": 0.041}, "spin_in_its_sphere_in_HSE06": {"s": 0.002, "p": 0.028}, "isotropic_a_MHz": {"HSE06": 4.01, "DD-PBE0": 4.06, "r²SCAN": 5.1, "PBEsol": 2.61}, "core's_part_of_a_in_HSE06_MHz": -2.09, "axial_b_MHz": {"HSE06": 2.07, "DD-PBE0": 2.04, "r²SCAN": 2.32, "PBEsol": 2.14}, "principal_values_in_HSE06_MHz": [8.16, 2.16, 1.72], "axis_of_b_in_HSE06": "-0.41 0.40 0.82", "quadrupole_coupling_eQVzz/h_MHz": {"HSE06": 0.25, "DD-PBE0": 0.25, "r²SCAN": 0.3, "PBEsol": 0.41}, "η_in_HSE06": 0.57}, {"nucleus": "¹⁴N", "count": 2, "place_Å": "-3.77 -1.19 -0.49", "from_the_nearest_atom_with_the_most_spin_Å": 2.48, "neighbours": "3 B at 1.44 to 1.45 Å", "spin_on_each_atom": {"HSE06": 0.026, "DD-PBE0": 0.026, "r²SCAN": 0.027, "PBEsol": 0.023}, "spin_in_its_sphere_in_HSE06": {"s": 0.002, "p": 0.019}, "isotropic_a_MHz": {"HSE06": 3.61, "DD-PBE0": 3.66, "r²SCAN": 4.06, "PBEsol": 2.44}, "core's_part_of_a_in_HSE06_MHz": -1.47, "axial_b_MHz": {"HSE06": 1.57, "DD-PBE0": 1.57, "r²SCAN": 1.63, "PBEsol": 1.32}, "principal_values_in_HSE06_MHz": [6.76, 2.14, 1.94], "axis_of_b_in_HSE06": "0.69 0.17 0.70", "quadrupole_coupling_eQVzz/h_MHz": {"HSE06": -0.2, "DD-PBE0": -0.2, "r²SCAN": -0.2, "PBEsol": -0.22}, "η_in_HSE06": 0.85}], "agreement_between_methods": {"about": "Each is against HSE06. The overlap is 1 − Σ|s − s′|/Σ(|s| + |s′|) over all atoms, and is 1 where their spins are the same. The counts and the mean are over the shells above that have a principal value of 5 MHz or more in HSE06, and the mean is of the changes' sizes, in the principal value whose axis lies nearest to that of HSE06's largest. DD-PBE0 has nearly HSE06's share of exact exchange in this host, so their agreement is little test.", "DD-PBE0": {"overlap_of_the_atoms'_spins": 0.99, "shells_with_the_same_sign_of_a": "7 of 7", "same_strongest_shell": true, "mean_change_in_the_largest_principal_value_percent": 1}, "r²SCAN": {"overlap_of_the_atoms'_spins": 0.93, "shells_with_the_same_sign_of_a": "7 of 7", "same_strongest_shell": true, "mean_change_in_the_largest_principal_value_percent": 12}, "PBEsol": {"overlap_of_the_atoms'_spins": 0.76, "shells_with_the_same_sign_of_a": "7 of 7", "same_strongest_shell": false, "mean_change_in_the_largest_principal_value_percent": 38}}, "host_crystal": {"space_group": "P6_3/mmc", "primitive_cell_Å": ["2.5040 0.0000 0.0000", "-1.2520 2.1685 0.0000", "0.0000 0.0000 6.6610"], "supercell_matrix": [[-2, 3, -1], [-2, 3, 1], [5, 3, -1]], "nearest_image_Å": 12.8}, "run_times": ["a rough start in PBEsol or PBEsol+U, an HSE06 relaxation, and the couplings in HSE06 and then in the three other methods, in VASP (168 atoms): 6,289 s on 16 vCPUs (AMD EPYC).", "a rough start in PBEsol or PBEsol+U and an HSE06 relaxation of the other state, in VASP (168 atoms): 2,837 s on 16 vCPUs (AMD EPYC)."]}